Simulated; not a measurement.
{"formula": "ScPdAuGa", "space_group": "F-43m", "property": "relaxed structure and formation energy", "method": {"name": "r²SCAN", "program": "our DFT code", "known_error": "On alloys and other crystals with few anions or none in our tests, it missed measured formation enthalpies by 0.05 eV per atom and volumes by 1.5% on average. Its competing phases and elements may have used any of our builds. Put on one zero, their energies agreed within 0.13 meV per atom in nine of ten, but about one magnetic run in fifty ended in another state."}, "notes": ["A learned potential took the relaxation's first steps, and DFT finished it. No distortion of lower symmetry was looked for, except any that an order of spins or orbitals brings, so the crystal may be unstable against one.", "The values with spin–orbit coupling rest on a further run, with no atom moved. All the others leave it out. In our tests on six compounds, our DFT code and VASP differed by 0.01 eV per atom on average in the coupling's effect on the formation energy.", "The hull is built from a list of measured and predicted phases of these elements, in the same method. Most of those were relaxed by a learned potential and then loosely by DFT, which in a few left the potential's cell as it was.", "In our tests the cohesive energies of 22 transition metals missed by 0.4 eV per atom on average, and a compound carries its elements' errors in proportion.", "The states at the Fermi level are averaged over about 0.1 eV.", "The formation energy is relative to hcp Sc (ferromagnetic in r²SCAN, unlike the real metal; the moments lower that metal by about 40 meV per Sc atom), fcc Pd (ferromagnetic in r²SCAN, unlike the real metal; the moments lower that metal by about 10 meV per Pd atom), fcc Au and α-Ga.", "Our list of phases has no other structure of this formula, so none was compared."], "structure": {"cell": {"a": 6.449}, "sites": [["Sc", "4a", 0, 0, 0], ["Pd", "4c", 0.25, 0.25, 0.25], ["Au", "4d", 0.75, 0.75, 0.75], ["Ga", "4b", 0.5, 0.5, 0.5]], "relaxed_in": "r²SCAN", "before_relaxation": {"source": "a calculated one from the Open Quantum Materials Database", "space_group": "F-43m", "cell": {"a": 6.509}, "sites": [["Sc", "4a", 0, 0, 0], ["Pd", "4c", 0.25, 0.25, 0.25], ["Au", "4d", 0.75, 0.75, 0.75], ["Ga", "4b", 0.5, 0.5, 0.5]]}}, "values": {"formation_energy_eV_per_atom": -0.744, "energy_above_hull_meV_per_atom": 90, "cohesive_energy_eV_per_atom": 4.34, "band_gap_eV": 0.0, "states_at_fermi_level_per_eV_per_atom": 0.46, "unenhanced_sommerfeld_coefficient_mJ_per_K2_per_mol_of_atoms": 1.08, "density_g_per_cm3": 10.35, "volume_Å3_per_atom": 16.76, "magnetic_order": "none", "formation_energy_with_spin_orbit_eV_per_atom": -0.755, "band_gap_with_spin_orbit_eV": 0.0, "states_at_fermi_level_with_spin_orbit_per_eV_per_atom": 0.44, "dimensions_of_bonding": 3, "is_polar": false, "nearest_neighbours_Å": {"Pd–Ga": 2.79, "Sc–Au": 2.79, "Sc–Pd": 2.79}, "neighbours": {"Sc": "4 Pd at 2.79 Å, 4 Au at 2.79 Å and 6 Ga at 3.22 Å", "Pd": "4 Sc at 2.79 Å, 4 Ga at 2.79 Å and 6 Au at 3.22 Å", "Au": "4 Sc at 2.79 Å, 4 Ga at 2.79 Å and 6 Pd at 3.22 Å", "Ga": "4 Pd at 2.79 Å, 4 Au at 2.79 Å and 6 Sc at 3.22 Å"}, "lowest_mixture_of_other_formulas": [{"formula": "ScAu2", "space_group": "I4/mmm", "share_of_atoms": 0.375, "formation_energy_eV_per_atom": -0.874, "structure_is_from": "the Materials Project"}, {"formula": "ScPd3Ga2", "space_group": "P6_3/mmc", "share_of_atoms": 0.375, "formation_energy_eV_per_atom": -0.824, "structure_is_by_analogy": true}, {"formula": "ScPdGa2", "space_group": "Cmcm", "share_of_atoms": 0.25, "formation_energy_eV_per_atom": -0.793, "structure_is_by_analogy": true}], "energy_above_that_mixture_meV_per_atom": 90}, "notes_on_the_results": {"notes": ["No lower state came from starting with parallel or opposed spins."]}, "run_times": {"relaxation_and_ground_state": ["The learned potential PET-MAD, first guess at the structure, which DFT may not use (4 atoms): 13 s on 4 vCPUs (AMD EPYC).", "Our DFT code, r²SCAN single point, 7 runs: from 4 s (4 atoms, 8×8×8 k-mesh, spin-polarised, light settings) to 9 s (8 atoms, 256 k-points, spin-polarised, light settings) on 4 vCPUs, summing to 44 s.", "Our DFT code, r²SCAN relaxation, 2 runs (4 atoms): 9 s (8×8×8 k-mesh, 5 steps) and 24 s (15×15×15 k-mesh, 4 steps) on 4 vCPUs (Intel Xeon).", "Our DFT code, r²SCAN single point with band energies (4 atoms, 9×9×9 k-mesh, bands at 132 k-points): 6 s on 4 vCPUs (AMD EPYC).", "Our DFT code, r²SCAN single point with density of states (4 atoms, 13×13×13 k-mesh): 10 s on 4 vCPUs (Intel Xeon).", "Our DFT code, r²SCAN+SOC single point with density of states (4 atoms, 13×13×13 k-mesh): 13 s on 16 vCPUs (AMD EPYC).", "Together these used 11 vCPU-minutes."]}}